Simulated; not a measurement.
{"formula": "Na2CeBiSe4", "space_group": "P2/m", "property": "effective masses", "method": {"name": "r²SCAN+rVV10 without spin–orbit coupling or phonons, as the bare bands' conductivity masses, averaged over each edge's carriers at 300 K", "program": "The DFT code and BoltzTraP2 26.3.1", "known_error": "We have no test on magnets or on bands as narrow as its holes', whose masses depend strongly on the functional, and whose real carriers often hop as small polarons."}, "notes": ["A carrier's mass is the harmonic mean over directions.", "The distance to the next band is the least at one k-point, among the states within 0.1 eV of the edge.", "A density-of-states mass is that of one band with both spins which would hold as many carriers.", "The moments are held in their order, which a real crystal may have lost at 300 K. Another order, even of nearly the same energy, can halve or double a heavy mass.", "Values are capped at 50 mₑ. A heavier mass is only rough, and the interpolation's noise can make it far too light.", "Coordinates of k are in the reciprocal axes of the conventional cell.", "The remaining notes are on the crystal's structure and ground state.", "r²SCAN leaves the 4f electron of trivalent Ce at the Fermi level, which can make an insulator a metal. A partly filled 4f shell has several states in r²SCAN, and a calculation can end in one that is up to 0.1 eV per atom above the lowest.", "The ground state's two gaps alone don't show whether spin–orbit coupling has inverted the bands.", "Beside the open 4f shell of trivalent Ce, Eu or Yb, the gap in r²SCAN+rVV10 usually opens at the 4f levels, and was 4 to 8 times too narrow in our tests on five oxides.", "With spin–orbit coupling a gap in r²SCAN+rVV10 is usually too narrow, unless the bands are inverted, so it needn't be nearer the real one than the gap without.", "r²SCAN+rVV10 can choose the wrong magnetic order, or give one to a crystal that really has none."], "caution": "Some of these results are doubtful; see the notes after them.", "values": {"electron_mass_mₑ": 0.37, "electron_masses_by_direction_mₑ": {"along b": 0.2, "along a": 0.46, "normal to the ab plane": 1.1}, "electron_density_of_states_mass_mₑ": 0.5, "effective_density_of_conduction_states_at_300_K_per_cm3": 9e+18, "conduction_bottom_at": "zone-boundary point k = (0, 0, 0.5)", "distance_to_the_next_conduction_band_of_its_spin_eV": 0.45, "distance_to_the_conduction_bottom_of_the_other_spin_eV": 0.01, "hole_mass_mₑ": "over 50", "hole_masses_by_direction_mₑ": {"along b": 25, "at 4° from c": "over 50", "at 4° from the normal to the bc plane": "over 50"}, "hole_density_of_states_mass_mₑ": 16, "effective_density_of_valence_states_at_300_K_per_cm3": 1.6e+21, "valence_top_at": "zone-boundary point k = (0, 0.5, 0)", "distance_to_the_next_valence_band_of_its_spin_eV": 1.3, "distance_to_the_valence_top_of_the_other_spin_eV": 1.3}, "structure": {"cell": {"a": 7.344, "b": 4.243, "c": 7.329, "beta": 109.53}, "sites": [["Na", "1a", 0, 0, 0], ["Na", "1e", 0.5, 0.5, 0], ["Ce", "1f", 0, 0.5, 0.5], ["Bi", "1g", 0.5, 0, 0.5], ["Se", "2m", 0.2497, 0, 0.7412], ["Se", "2n", 0.2552, 0.5, 0.258]], "relaxed_in": "r²SCAN+rVV10", "starting_structure": "a calculated one from the Alexandria database"}, "ground_state": {"method": "r²SCAN+rVV10", "program": "dft", "energy_above_hull_meV_per_atom": 2, "magnetic_order": "ferromagnetic", "kind_of_order_is_decided_in_this_method": false}, "notes_on_the_results": {"notes": ["Spin–orbit coupling, which is left out, takes much of r²SCAN+rVV10's gap, so the real masses may be far from these, and even several times lighter.", "Holes, whose edge lies at the zone-boundary point k = (0, 0.5, 0): 25.0 mₑ along b, 530 at 4° from c and 1300 at 4° from the normal to the bc plane, with a harmonic mean of 70. Their density-of-states mass, that of one band with both spins which would hold as many carriers as all their valleys do, is 16.3 mₑ. At the edge's own wavevector, the next band of its spin lies 1.30 eV lower. Among the states within 0.1 eV of the edge, that vertical distance is no smaller. The other spin's edge lies about 1.30 eV lower.", "The gap of these bands, 0.61 eV, is well under HSE06's, 1.91, so a light band's mass is probably too light.", "The conduction band may be cerium's 4f, which r²SCAN misplaces.", "The remaining notes are on the crystal's structure and ground state.", "The magnetic order is undecided, since the lowest states are too close to rank with confidence.", "The magnetic order is in doubt, since the runs that ranked the orders may have filled the orbitals differently."]}, "run_times": {"this_property": ["r²SCAN+rVV10 single point with band energies, 6 runs (8 atoms, 200 k-points, spin-polarised): from 54 s (bands at 52 k-points) to 97 s (bands at 249 k-points) on 16 vCPUs (Intel Xeon), summing to 7.2 min.", "BoltzTraP2, band interpolation and Boltzmann transport (8 atoms, 5 bands, 593 irreducible k-points): 24 s on 4 vCPUs (Intel Xeon).", "Together these used 1.9 vCPU-hours."]}}